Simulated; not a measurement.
{"formula": "Zr6ON2", "space_group": "Pnnm", "property": "surface energy and work function", "of": {"face": "(0 0 1)", "terminations": ["Zr2O, with Zr2N at 1.66 Å beneath it as cut", "Zr2N, with Zr2N at 1.61 Å beneath it as cut"]}, "method": {"name": "r²SCAN on a slab", "program": "dft", "known_error": "In our r²SCAN tests, work functions were 0.2 eV too low on average and up to 0.7 (37 faces of 16 crystals), and five elements' mean surface energies within 21% of measurement; compounds' are untested."}, "notes": ["The surface stress is rough: in our test on one face of a metal, it went from 0.8 to 1.9 N/m with the mesh and the thickness.", "The cut breaks 40.8 Zr–Zr (3.20 to 3.35 Å), 6.8 Zr–N (2.25 Å) and 6.8 Zr–O (2.32 Å) bonds per nm², for the two new faces together.", "The slab's two sides differ, so its energy and stress are their means, and any pair of numbers is in the order of the terminations.", "The slab is bare and stoichiometric. A learned potential (PET-OMat) chose its cut and starting positions, from which r²SCAN relaxed it, with its middle held. A reconstruction may have been missed, and no other thickness was tried."], "values": {"mean_surface_energy_J_per_m2": 1.94, "work_function_eV": [2.98, 3.1], "mean_tensile_surface_stress_averaged_over_directions_N_per_m": 1.0, "outer_atoms_move_out_from_slab_middle_A": [{"Zr": -0.1, "O": -0.19}, {"Zr": -0.09, "N": -0.22}]}, "structure": {"cell": {"a": 5.198, "b": 5.662, "c": 9.851}, "sites": [["Zr", "4g", 0.2396, 0.3345, 0], ["Zr", "8h", 0.2515, 0.8352, 0.17], ["O", "2a", 0, 0, 0], ["N", "4f", 0, 0.5, 0.1643]], "relaxed_in": "r²SCAN", "starting_structure": "a calculated one from the Alexandria database", "slab": {"atoms": 36, "thickness_A": 19.7, "surface_cell": {"a": 5.2, "b": 5.66, "gamma": 90.0}}}, "ground_state": {"method": "r²SCAN", "program": "dft", "energy_above_hull_meV_per_atom": 35, "magnetic_order": "none"}, "notes_on_the_results": {"notes": ["Another cut of this face gives 2.04 J/m²."]}, "run_times": {"this_property": ["The learned potential PET-OMat, first guess at the structure, which DFT may not use (18 atoms): 13 s on 4 vCPUs (AMD EPYC).", "The learned potential PET-OMat, screening and relaxations of candidate slabs, 4 runs (at most 112 atoms): from 58 s (1 face) to 8.4 min (15 faces) on 16 vCPUs, summing to 12 min.", "r²SCAN relaxation in a fixed cell, 3 runs (cell with vacuum): from 61 s (36 atoms, 49 k-points, 5 steps) to 1.8 min (72 atoms, 25 k-points, 6 steps) on 16 vCPUs (AMD EPYC), summing to 4.5 min.", "r²SCAN relaxation in a fixed cell (36 atoms, 28 k-points, cell with vacuum, 6 steps): 5.0 min on 4 vCPUs (Intel Xeon Platinum 8124M).", "r²SCAN single point, 3 runs (cell with vacuum): from 88 s (72 atoms, 40 k-points) to 2.7 min (72 atoms, 64 k-points) on 16 vCPUs (AMD EPYC), summing to 5.8 min.", "r²SCAN single point, 5 runs: from 51 s (18 atoms, 770 k-points) to 2.8 min (36 atoms, 448 k-points) on 4 vCPUs, summing to 9.7 min.", "Together these used 7.0 vCPU-hours.", "These runs were for 4 cuts of its faces together."]}}